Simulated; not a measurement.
{"formula": "MnCo", "space_group": "Imma", "property": "Bader charges", "method": {"name": "r²SCAN, with Bader's analysis of the density", "program": "our DFT code", "known_error": "In our tests on over 100 crystals, our DFT code's and VASP's mean charges of an element differed by 0.01 e in the median, and by about 0.3 e at most, in perchlorates, where our DFT code's match a calculation with all the electrons."}, "notes": ["A Bader charge is not an oxidation state: in a salt it's usually smaller, and in an alloy it also counts how the atoms share the space.", "Our own script averages the atoms' charges, and gives any maximum of the density on a bond between two like atoms of a non-metal or metalloid to those atoms.", "Electrons between the atoms, as in an electride, count as an atom's unless the density has a maximum there.", "The remaining notes are on the crystal's structure and ground state.", "r²SCAN puts the magnetic metals Cr, Fe and Co too low in energy beside many of their compounds, so one that has been made can seem unstable, most of all where that element is among its competing phases.", "r²SCAN can give a metal moments that are too large, or that the real one lacks, and can choose the wrong order.", "r²SCAN's large moments on Mn made several metals' volumes over 5% too large in our tests."], "caution": "The crystal's structure or ground state is in some doubt; see the notes after the results.", "values": {"mean_charges_e": {"Mn": 0.4, "Co": -0.4}, "mean_basin_volumes_Å3": {"Mn": 11.8, "Co": 13.0}}, "structure": {"cell": {"a": 2.883, "b": 4.098, "c": 8.394}, "sites": [["Mn", "4e", 0, 0.25, 0.1117], ["Co", "4e", 0, 0.25, 0.6374]], "relaxed_in": "r²SCAN", "starting_structure": "a calculated one from the Alexandria database"}, "ground_state": {"method": "r²SCAN", "program": "our DFT code", "energy_above_hull_meV_per_atom": 90, "magnetic_order": "ferromagnetic"}, "notes_on_the_results": {"notes": ["The remaining notes are on the crystal's structure and ground state.", "The crystal's relaxation began in space group C2/m with 4 atoms in the primitive cell, and ended within 0.03 Å of the higher symmetry of space group Imma.", "Another structure of this formula, one from the Materials Project in space group Pm-3m, lies 20 meV per atom below the crystal."]}, "run_times": {"this_property": ["Our DFT code, r²SCAN single point with Bader charges (4 atoms, 4,096 k-points, spin-polarised): 58 s on 16 vCPUs (Intel Xeon)."]}}